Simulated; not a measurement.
{"property": "how strain changes a hop's barrier", "host": "SiGe ordered as zinc blende", "formula": "SiGe", "defect": "an interstitial F", "symbol": "F_i", "method": "Plane-wave PAW DFT, in a supercell of 256 sites with one k-point away from Γ, Gaussian smearing of 0.01 eV and no symmetry, at 0 K and without vibrations, dispersion or spin–orbit coupling. The starts are the lowest form and the highest saddle of the lowest path for long-range travel that a search with elastic bands had found in r²SCAN, without strain and with an older build. r²SCAN relaxed the atoms to 0.005 eV/Å without strain, and to 0.01 at each strain of the series. The saddle, to twice those forces, came from a minimum-mode search that tested its curvature and order once but not its ends, and was mostly followed by relaxations across that mode and our own Newton steps along it. HSE06 and PBEsol each moved the atoms again, without strain. Each method has its own lattice and elastic constants, and its cutoff's middle is 570 eV in r²SCAN, 510 eV in HSE06 and 510 eV in PBEsol. Each relaxed cell was searched for lower electronic states. A strained one starts from the unstrained structure and magnetic order, so another form may come lower under strain. Dipoles come from the stress less the perfect supercell's, averaged over the defect's own symmetry. Charged formation energies have Kumagai and Oba's correction, with r²SCAN's static permittivity and its slope in the strain. Their dipoles take the band edge's own slope, in place of the program's estimated offset. A barrier is a plain difference of energies.", "known_error": "This kind missed its check against measurements. The main methods missed five measured migration volumes, all small, by 93% of their mean size on average. Only one was in a host with a gap, germanium, where r²SCAN has the right sign but over twice the size. No saddle's anisotropy was checked. A migration volume can depend on the supercell's size, mostly in oxides and Ge. In r²SCAN a larger supercell changed 13 of 77 migration volumes by over 10% and 0.5 Å³, with a median of 19% among those. Ten of them were among the 32 in oxides, and two among the five in Ge.", "definitions": "Strain and stress are positive in tension. The conventional cell's a lies along x and its b in the plane of x and y, and tensors are listed as xx, yy, zz, yz, xz and xy. The elastic dipole is minus the formation energy's slope in the strain, with the atoms' chemical potentials fixed. The relaxation volume is that energy's slope in the pressure, where 1 Å³ is 6.24 meV/GPa. It's the crystal's change of volume at a fixed number of sites. An atom's listed neighbours are only its nearest, and may leave out bonds that are over about a tenth longer. A charged defect's values depend on where its electrons go, and have the Fermi level tied to the valence band's top unless they name the conduction band. Where a strain splits either edge, dipoles and slopes take its mean. The barrier is the saddle's energy over the lowest form's, which needn't lie beside it, and leaves out the defect's formation. The migration dipole is the saddle's less the mean over the lowest form's orientations, and a positive migration volume means that pressure raises the barrier. Under biaxial strain the crystal is a film on the named plane with a free face, and under uniaxial stress a bar along the named direction with free sides, both by linear elasticity. Slopes are for the printed orientation under each equivalent plane or direction. The series takes at each sign the one that lowers the energy most, as if the defect could turn, and does so for the form and the saddle separately, so it gives the easiest copy of this hop, which needn't be enough for long-range travel. The barrier's slopes hold only while a strain splits the lowest form's orientations by less than kT.", "notes": ["This charge needn't be the stable one at a given Fermi level."], "host_crystal": {"space_group": "F-43m", "a_b_c_Å": {"r²SCAN": [5.547, 5.547, 5.547], "HSE06": [5.551, 5.551, 5.551], "PBEsol": [5.54, 5.54, 5.54]}, "volume_per_atom_Å3": {"r²SCAN": 21.33, "HSE06": 21.38, "PBEsol": 21.25}, "bulk_modulus_GPa": {"r²SCAN": 84, "HSE06": 85, "PBEsol": 81}, "elastic_constants_in_r²SCAN_GPa": {"C11": 149, "C12": 52, "C44": 77}, "band_gap_eV": {"r²SCAN": 0.77, "HSE06": 1.1, "PBEsol": 0.46}, "gap_under_pressure_meV_per_GPa": {"r²SCAN": -17.6, "HSE06": -17.4, "PBEsol": -19.4}}, "lowest_form": {"charge": -1, "net_spin_μB": 0, "structure_in_r²SCAN": {"point_group_within_0.04_Å": "3m", "in_words": "One F lies between the sites, with 1 Si at 1.84 Å.", "nearest_atoms_Å": ["F 0.00 0.00 0.00", "Si -1.06 -1.06 1.06"]}, "Bader_charges_and_volumes_in_r²SCAN": "F -0.92 e and 10.8 Å³; the perfect host's Ge -0.35 e and 23.4 Å³; the perfect host's Si +0.35 e and 19.2 Å³", "elastic_dipole_eV": {"r²SCAN": [3.4, 3.4, 3.4, 0.9, 0.9, -0.9], "HSE06": [3.2, 3.2, 3.2, 0.9, 0.9, -0.9], "PBEsol": [2.8, 2.8, 2.8, 0.7, 0.7, -0.7]}, "relaxation_volume_Å3": {"r²SCAN": 6.4, "HSE06": 6.1, "PBEsol": 5.5}, "relaxation_volume_with_the_Fermi_level_at_the_conduction_band_Å3": {"r²SCAN": 9.2, "HSE06": 8.9, "PBEsol": 8.6}}, "saddle": {"charge": -1, "net_spin_μB": 0, "structure_in_r²SCAN": {"point_group_within_0.04_Å": "m", "in_words": "One F lies between the sites, with 1 Si at 1.82 Å.", "nearest_atoms_Å": ["F 0.00 0.00 0.00", "Si 1.75 0.36 0.36"]}, "Bader_charges_and_volumes_in_r²SCAN": "F -0.92 e and 11.2 Å³", "elastic_dipole_eV": {"r²SCAN": [0.0, 5.9, 5.9, -6.5, 2.0, 2.0], "HSE06": [-0.1, 5.7, 5.7, -6.3, 1.9, 1.9], "PBEsol": [0.2, 5.0, 5.0, -5.7, 2.0, 2.0]}, "relaxation_volume_Å3": {"r²SCAN": 7.5, "HSE06": 7.2, "PBEsol": 6.7}, "relaxation_volume_with_the_Fermi_level_at_the_conduction_band_Å3": {"r²SCAN": 10.3, "HSE06": 10.0, "PBEsol": 9.8}}, "hop": {"largest_moves_between_its_ends": "F by (-1.2, 1.2, 1.6) Å", "barrier_eV": {"r²SCAN": 0.91, "HSE06": 0.93, "PBEsol": 0.85}, "migration_dipole_eV": {"r²SCAN": [-3.4, 2.6, 2.6, -6.5, 2.0, 2.0], "HSE06": [-3.3, 2.5, 2.5, -6.3, 1.9, 1.9], "PBEsol": [-2.6, 2.2, 2.2, -5.7, 2.0, 2.0]}, "migration_volume_Å3": {"r²SCAN": 1.1, "HSE06": 1.1, "PBEsol": 1.2}, "slopes_of_the_barrier": {"meV_per_%_of_biaxial_strain": {"(0 0 1), (0 1 0)": {"r²SCAN": 26, "HSE06": 26, "PBEsol": 21}, "(1 0 0)": {"r²SCAN": -75, "HSE06": -73, "PBEsol": -64}}, "meV_per_%_of_strain_under_uniaxial_stress": {"[1 1 0], [1 0 1]": {"r²SCAN": -8, "HSE06": -7, "PBEsol": -11}, "[1 -1 0], [1 0 -1]": {"r²SCAN": 33, "HSE06": 32, "PBEsol": 31}, "[0 1 1]": {"r²SCAN": 31, "HSE06": 30, "PBEsol": 28}, "[0 1 -1]": {"r²SCAN": -104, "HSE06": -100, "PBEsol": -89}}}, "classical_rates_with_an_assumed_prefactor_of_1e13_per_s": {"at_400_°C": {"log10_of_hops_per_s": {"r²SCAN": 6.2, "HSE06": 6.1, "PBEsol": 6.7}, "factor_at_1_GPa_of_pressure": {"r²SCAN": 0.89, "HSE06": 0.89, "PBEsol": 0.88}, "range_of_the_methods_in_decades": 0.6}, "at_1000_°C": {"log10_of_hops_per_s": {"r²SCAN": 9.4, "HSE06": 9.3, "PBEsol": 9.7}, "factor_at_1_GPa_of_pressure": {"r²SCAN": 0.94, "HSE06": 0.94, "PBEsol": 0.94}, "range_of_the_methods_in_decades": 0.3}}}, "agreement_of_the_methods": "Each of the defect's volumes and slopes has 3 methods. Of the 11 that aren't close to zero, they agree on every sign, and their range is a median 10% of the largest size.", "series_in_r²SCAN": {"hydrostatic_pressure": {"volume_change_%": [-1.5, 0.0, 1.5], "pressure_GPa": [1.31, 0.0, -1.22], "lowest_form": {"mean_distance_from_F_to_its_1_nearest_Si_Å": [1.846, 1.839, 1.83]}, "saddle": {"mean_distance_from_F_to_its_1_nearest_Si_Å": [1.824, 1.824, 1.822]}, "barrier_eV": [0.918, 0.91, 0.901]}, "biaxial_strain_on_(0 0 1)_unless_another_is_named": {"strain_%": [-2.0, -1.0, 0.0, 1.0, 2.0], "stress_GPa": [-3.53, -1.7, 0.0, 1.59, 3.06], "volume_change_per_unit_strain": 1.3, "lowest_form": {"mean_distance_from_F_to_its_1_nearest_Si_Å": [1.851, 1.845, 1.839, 1.831, 1.823]}, "saddle": {"plane": ["(0 0 1)", "(0 0 1)", null, "(1 0 0)", "(1 0 0)"], "mean_distance_from_F_to_its_1_nearest_Si_Å": [1.794, 1.805, 1.824, 1.793, 1.769]}, "barrier_eV": [0.851, 0.882, 0.91, 0.832, 0.751]}, "uniaxial_stress_along_[1 1 0]_unless_another_is_named": {"strain_%": [-1.0, 0.0, 1.0], "stress_GPa": [-1.63, 0.0, 1.55], "volume_change_per_unit_strain": 0.63, "lowest_form": {"direction": ["[1 1 0]", null, "[1 -1 0]"], "mean_distance_from_F_to_its_1_nearest_Si_Å": [1.833, 1.839, 1.832]}, "saddle": {"direction": ["[1 -1 0]", null, "[0 1 -1]"], "mean_distance_from_F_to_its_1_nearest_Si_Å": [1.821, 1.824, 1.792]}, "barrier_eV": [0.885, 0.91, 0.814]}}, "run_times": ["r²SCAN relaxation and search for lower states of the perfect supercell, in the DFT code (256 atoms): 176 s on 32 vCPUs (AMD EPYC).", "r²SCAN relaxation and search for lower states, in the DFT code (257 atoms): 210 s on 32 vCPUs (AMD EPYC).", "r²SCAN relaxations and searches for lower states under strain of the perfect supercell, in the DFT code, 6 runs (256 atoms): 311 to 686 s each on 32 vCPUs (AMD EPYC).", "r²SCAN relaxations and searches for lower states under strain, in the DFT code (257 atoms): 1,464 s on 32 vCPUs (AMD EPYC).", "r²SCAN saddle search and search for lower states, in the DFT code (257 atoms): 794 s on 32 vCPUs (AMD EPYC).", "r²SCAN saddle searches and searches for lower states under strain, in the DFT code (257 atoms): 1,644 s on 32 vCPUs (AMD EPYC).", "HSE06 relaxation and search for lower states of the perfect supercell, in the DFT code (256 atoms): 78 s on one H200.", "HSE06 relaxation and search for lower states, in the DFT code (257 atoms): 89 s on one H200.", "HSE06 saddle search and search for lower states, in the DFT code (257 atoms): 96 s on one H200.", "PBEsol relaxation and search for lower states of the perfect supercell, in the DFT code (256 atoms): 104 s on 32 vCPUs (AMD EPYC).", "PBEsol relaxation and search for lower states, in the DFT code (257 atoms): 129 s on 32 vCPUs (AMD EPYC).", "PBEsol saddle search and search for lower states, in the DFT code (257 atoms): 138 s on 32 vCPUs (AMD EPYC)."]}